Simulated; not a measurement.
{"formula": "LaGaO3", "space_group": "I4/mcm", "property": "effective masses", "method": {"name": "r²SCAN without spin–orbit coupling or phonons, as the bare bands' conductivity masses, averaged over each edge's carriers at 300 K", "program": "The DFT code and BoltzTraP2 26.3.1", "known_error": "In our tests against HSE06 with spin–orbit coupling, r²SCAN's mean masses were 8% off for the electrons of 12 semiconductors and 13% off for the holes of nine, which were mostly too light."}, "notes": ["A carrier's mass is the harmonic mean over directions.", "The distance to the next band is the least at one k-point, among the states within 0.1 eV of the edge.", "Coordinates of k are in the reciprocal axes of the conventional cell.", "The remaining notes are on the crystal's structure and ground state.", "The gap in r²SCAN is typically 20 to 30% too narrow, by our tests."], "structure": {"cell": {"a": 5.471, "c": 7.847}, "sites": [["La", "4b", 0, 0.5, 0.25], ["Ga", "4c", 0, 0, 0], ["O", "4a", 0, 0, 0.25], ["O", "8h", 0.1996, 0.6996, 0]], "relaxed_in": "r²SCAN", "starting_structure": "a calculated one from the Open Quantum Materials Database"}, "values": {"electron_mass_mₑ": 0.68, "electron_masses_by_direction_mₑ": {"in the ab plane": 0.65, "along c": 0.74}, "electron_density_of_states_mass_mₑ": 0.67, "effective_density_of_conduction_states_at_300_K_per_cm3": 1.4e+19, "conduction_bottom_at": "Γ", "distance_to_the_next_conduction_band_eV": 0.24, "hole_mass_mₑ": 1.4, "hole_masses_by_direction_mₑ": {"in the ab plane": 1.7, "along c": 1.0}, "hole_density_of_states_mass_mₑ": 1.4, "effective_density_of_valence_states_at_300_K_per_cm3": 4e+19, "valence_top_at": "zone-boundary point k = (0, 0, 1)", "distance_to_the_next_valence_band_eV": 0.32}, "ground_state": {"method": "r²SCAN", "program": "dft", "energy_above_hull_meV_per_atom": 6, "magnetic_order": "none"}, "notes_on_the_results": {"notes": ["The remaining notes are on the crystal's structure and ground state.", "The crystal lies 6 meV per atom above another structure of this formula, a measured one (COD 1526869) in space group Pnma."]}, "run_times": {"this_property": ["r²SCAN single point with band energies, 2 runs (10 atoms, 75 k-points): 7 s (bands at 22 k-points) and 9 s (bands at 50 k-points) on 4 vCPUs (AMD EPYC).", "r²SCAN single point with band energies, 4 runs (10 atoms, 75 k-points): from 8 s (bands at 285 k-points) to 10 s (bands at 320 k-points) on 16 vCPUs (AMD EPYC), summing to 36 s.", "BoltzTraP2, band interpolation and Boltzmann transport (10 atoms, 9 bands, 571 irreducible k-points): 32 s on 4 vCPUs (Intel Xeon).", "Together these used 13 vCPU-minutes."]}}